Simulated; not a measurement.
{"formula": "CeScBr6", "space_group": "P-31m", "property": "magnetic ground state among collinear orders", "method": {"name": "r²SCAN+rVV10", "program": "dft", "known_error": "On compounds of Ce, Yb and the actinides in our tests, it told rightly whether a magnet has a net moment or is an antiferromagnet in 29 of 41, and gave moments to 30 of 43 that have no magnetic order. Its competing phases and elements may have used any of our builds. Put on one zero, their energies agreed within 0.13 meV per atom in nine of ten, but about one magnetic run in fifty ended in another state."}, "notes": ["The moments are spins alone, and a site's is that within a sphere whose radius is about 0.4 of its atom's shortest bond.", "r²SCAN leaves the 4f electron of trivalent Ce at the Fermi level, which can make an insulator a metal. A partly filled 4f shell has several states in r²SCAN, and a calculation can end in one that is up to 0.1 eV per atom above the lowest.", "The moment on Ce is the spin alone, without the orbital moment, which opposes the spin and is usually larger."], "caution": "Some of these results are doubtful; see the notes after them.", "structure": {"cell": {"a": 6.683, "c": 7.201}, "sites": [["Ce", "1a", 0, 0, 0], ["Sc", "1b", 0, 0, 0.5], ["Br", "6k", 0.3185, 0, 0.2777]], "relaxed_in": "r²SCAN+rVV10", "starting_structure": "a calculated one from the Alexandria database"}, "values": {"magnetic_order": "ferromagnetic", "kind_of_order_is_decided_in_this_method": false, "net_moment_μB_per_formula_unit": 1.0, "magnetisation_T": 0.042, "site_moments_μB": {"Ce": 1.0}, "list_of_orders": [{"order": "spins opposed in none of the Ce–Ce pairs at 6.68 Å and all at 7.19 Å", "energy_meV_per_magnetic_atom": -0.5}, {"order": "spins opposed in 2/3 of the Ce–Ce pairs at 6.68 Å and all at 7.19 Å", "energy_meV_per_magnetic_atom": -0.4}, {"order": "parallel spins", "energy_meV_per_magnetic_atom": 0}, {"order": "spins opposed in 2/3 of the Ce–Ce pairs at 6.68 Å and none at 7.19 Å", "energy_meV_per_magnetic_atom": 0.2}]}, "ground_state": {"method": "r²SCAN+rVV10", "program": "dft", "energy_above_hull_meV_per_atom": 109}, "notes_on_the_results": {"notes": ["By their coarse meshes of k-points, the list's energies can be several meV off.", "The lowest orders that were compared lie within 1 meV per magnetic atom of each other, so in this method the crystal would order only below about 10 K, if at all, unless other pairs of spins couple more strongly.", "The crystal's relaxation began in space group C2/m with 8 atoms in the primitive cell, and ended within 0.03 Å of the higher symmetry of space group P-31m.", "The magnetic order is undecided, since the lowest states are too close to rank with confidence. One of them has opposed spins and no net moment, and the values are for another.", "This is the lowest state found from nine collinear starts. The list's distances and energies, per Ce, are from rougher runs with fewer k-points, on the structure relaxed from parallel spins. With the two compared states relaxed and with the full k-points, the best other state lies 0.1 meV per Ce higher. In the rougher runs, an opposed order at −0.4 meV per Ce has a gap in r²SCAN+rVV10 that is 0.08 eV wider than parallel spins'. The list leaves out the state without moments, which lies at +594.", "Beside the open 4f shell of trivalent Ce, the gap in r²SCAN+rVV10 usually opens at the 4f levels, and one of this size was typically a third of HSE06's in our tests."]}}